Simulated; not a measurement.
{"what": "Modifying a surface, as before an etch: added Cl, on bare GaAs(110)", "coverage": "8 Cl atoms in the cell, which is 5.9 per nm², or 4/3 for each (1×1) cell of the unreconstructed face", "series": "The coverage changes, through 2, 4, 6, 8, 12, 16, 18 and 24 in the cell.", "method": "Plane-wave PAW DFT in our DFT code, with a smooth cutoff centred on 570 eV, a Γ-centred 3×3 mesh, a dipole correction, and Gaussian smearing of 0.02 eV, extrapolated to zero. Slabs and gases were relaxed in r²SCAN+rVV10. RPBE, rev-vdW-DF2 and HSE06 are single points on the r²SCAN+rVV10 structures and lattice, and of those only rev-vdW-DF2 has dispersion. The cell keeps the untreated lattice, so a modified layer can be strained. Energies have no zero-point, thermal or spin–orbit terms, and none is a barrier. Each slab's energy had a search for lower electronic states, spin-polarised ones included (a lighter one in HSE06). Each gas is the lowest of a few shapes, in each functional's own lowest spin, which needn't be the measured ground state.", "starting_surface": "Ga₃₀As₃₀, over 135.3 Å². The slab was cut from the bulk crystal, with 5 atomic layers and a bare, relaxed back. The lowest 2 are held.", "search": "Basin hopping with short anneals, on the learned potentials PET-MAD-XS and PET-MAD-S (1.6), which have no spin, tried 7,250 structures, with the added atoms on the surface, in its bonds and beneath it. From the lowest, 200 more were tried on another learned potential. The lowest structures on like materials, at a lower coverage (repeated at other sites), at a neighbouring coverage (after a further search) and with other added elements were also tried here, first on a learned potential. The surface's own atoms could move, but none was added or lost. A structure didn't count if a molecule had come off, if two like added atoms had bonded, if one lay among the held atoms, or if it stood over 6 Å above the starting top. DFT calculated 17 of them and relaxed 1, with PET-MAD-S choosing the optimiser's steps. The lowest in this cell needn't be the real surface's form, nor one that it can reach.", "known_errors": "This kind's check against measurements passed for structures, and missed for energies and levels. In r²SCAN+rVV10, 25 bond lengths of adatoms on metals, Si and Ge were off by a mean 1.3% (0.03 Å), and the commonest site was right in all 30 layers, though for I on Ni(100) the lowest structure was a rebuilt one, and not the measured overlayer. It overbound H, O, Cl and I on metals by a mean 12% of the bond to the free atom (0.41 eV in 14 cases, against a mark of 8%), and by 28% in the four with a halogen. On those 14, rev-vdW-DF2 erred by 12% and RPBE by 5%. They take the lowest calculated coverage, which can be below the measured one. In r²SCAN+rVV10, eight changes of a work function, ionisation energy or electron affinity were off by a mean 38% (0.51 eV, against a mark of 25%), and 11 of 12 measured signs were right. The largest error was 87% (2.6 eV), for O on diamond, where the search found a rebuilt layer that the real surface needn't have. No binding energy was checked on a semiconductor. Against nine measured enthalpies of reactions among main-group gases, the bare electronic energies were off by a mean 2% (0.16 eV) in r²SCAN+rVV10, 8% in RPBE, 5% in rev-vdW-DF2 and 2% in HSE06. Against four of tungsten's fluorides, which also lack spin–orbit coupling, r²SCAN+rVV10 overbound by a mean 7% (0.9 eV). Removal energies haven't been checked against measurements, and aren't etch rates. They can jump by several eV between coverages, with how well the hole heals. Of about 1,600 whose remaining atoms another calculation also reached, a fifth were over 10% lower with the rest in its lowest known form. RPBE's removal energies can be far below the others'. In one test each on Si, TiN and HfO₂, relaxing the slabs in RPBE at its own volume raised them by 1, 5 and 19% (up to 0.65 eV), which closed under a fifth of that difference. A second search, twice as hard and from another seed, ended over 0.05 eV a cell above or below the first in 3 of 78 plain overlayers, and in 33 of 76 rebuilt layers. Those 33 differed by a median 3% of the mean reaction energy (0.04 eV), and four by over 10%. On the same structures and one k-point, VASP differed from our DFT code by a mean 0.7% in both 173 reaction energies (0.01 eV) and 100 removal energies (0.03 eV). Lower structures can still have been missed. A rebuilt layer's shift of levels depends on the structure that its search ended in, which all the methods share. In 76 such layers a second search moved it by a mean 22% (0.24 eV) in r²SCAN+rVV10, and by up to 2 eV, with a change of sign. It moved 78 plain overlayers' shifts by a mean 4%, and seven of those by 0.05 to 0.5 eV.", "lowest_structure_in_r²SCAN+rVV10": "Back bonds broken in the cell: 8. Added atoms that lie beneath a neighbour: 0. Atoms other than H, N, O, S and halogens that lie over 1.2 Å from the starting places that they best match: 2 As (up to 3.0 Å) and 2 Ga (up to 3.5 Å; 2 lifted by over 1.5 Å, and at most 1.7). New bonds among the surface's own atoms: 4 As–As and 2 As–Ga.", "reaction_energies_eV (negative is downhill)": [{"reaction": "1/2 Cl₂(g) → Cl(surface)", "mean_from_the_starting_surface": {"r²SCAN+rVV10": -2.01, "RPBE": -1.54, "rev-vdW-DF2": -1.84, "HSE06": -1.77}, "methods_on_its_sign": "they agree", "mean_from_6_to_8_in_the_cell": {"r²SCAN+rVV10": -2.05, "RPBE": -1.57, "rev-vdW-DF2": -1.86, "HSE06": -1.8}}, {"reaction": "Cl(g) → Cl(surface)", "mean_from_the_starting_surface": {"r²SCAN+rVV10": -3.32, "RPBE": -2.84, "rev-vdW-DF2": -3.25, "HSE06": -3.08}, "methods_on_its_sign": "they agree"}, {"reaction": "HCl(g) → Cl(surface) + 1/2 H₂(g)", "mean_from_the_starting_surface": {"r²SCAN+rVV10": -1.05, "RPBE": -0.64, "rev-vdW-DF2": -0.97, "HSE06": -0.79}, "methods_on_its_sign": "they agree"}], "taking_off_an_atom": {"about": "The energy to take one atom of the surface into the gas, alone or with ligands from within 5 Å. PET-MAD-S ranked up to 12 unlike atoms that have enough within that reach, mostly with only their own and the nearest others, and DFT relaxed what the easiest of those left behind. That had no further search, so each value is an upper bound on its reaction's energy in this cell. A lone atom was taken from a modified site. Bonds and moves are net changes, since a like atom can drop into the hole. Only these products were tried.", "from_this_surface": [{"leaves_as": "GaCl(g)", "its_unpaired_electrons_in_r²SCAN+rVV10": 0, "energy_eV": {"r²SCAN+rVV10": 2.66, "RPBE": 1.19, "rev-vdW-DF2": 1.93, "HSE06": 2.1}, "methods_on_the_sign": "they agree", "bonds_cut": {"As–Ga": 2, "Ga–Cl": 1}, "net_bonds_gained_by_the_rest": {"As–As": 1}, "its_ligands": "It had 1 of its 1 ligand already.", "atoms_tried": 5, "largest_move_of_the_rest_Å": 1.33}, {"leaves_as": "GaCl₃(g)", "its_unpaired_electrons_in_r²SCAN+rVV10": 0, "energy_eV": {"r²SCAN+rVV10": 3.83, "RPBE": 2.54, "rev-vdW-DF2": 3.41, "HSE06": 3.22}, "methods_on_the_sign": "they agree", "bonds_cut": {"As–Ga": 2, "Ga–Cl": 3}, "its_ligands": "It had 2 of its 3 ligands, but by the net change it left 1 of those behind, and took 2 from other atoms.", "atoms_tried": 5, "largest_move_of_the_rest_Å": 0.6}, {"leaves_as": "AsCl₃(g)", "its_unpaired_electrons_in_r²SCAN+rVV10": 0, "energy_eV": {"r²SCAN+rVV10": 5.55, "RPBE": 3.31, "rev-vdW-DF2": 4.47, "HSE06": 4.63}, "methods_on_the_sign": "they agree", "bonds_cut": {"As–As": 2, "As–Ga": 1, "Ga–Cl": 4}, "its_ligands": "It had none of its 3 ligands, and took 3 from other atoms.", "atoms_tried": 4, "largest_move_of_the_rest_Å": 0.86}], "from_the_starting_surface": [{"leaves_as": "Ga(g)", "its_unpaired_electrons_in_r²SCAN+rVV10": 1, "energy_eV": {"r²SCAN+rVV10": 5.01, "RPBE": 3.89, "rev-vdW-DF2": 4.36, "HSE06": 4.7}, "methods_on_the_sign": "they agree", "bonds_cut": {"As–Ga": 3}, "net_bonds_gained_by_the_rest": {"As–As": 1}, "atoms_tried": 2, "largest_move_of_the_rest_Å": 1.27}]}, "the_modified_layer": {"about": "All in r²SCAN+rVV10, as means over each group. For the surface's own atoms, two numbers are the values before and after the modification. Bonds are judged by distance. A back bond joins two of the starting surface's atoms, other than H and terminal groups, and counts as broken once it's 25% longer or another atom has gone into it. ICOHP (more negative for a stronger covalent bond, and not a bond energy) and the bond order ICOBI come from our DFT code's own, still provisional projection, and compare only between bonds of the same elements. Bader's charges are left out where their basins are in doubt. Löwdin's depend on the projection, and show only trends.", "added_atoms": [{"atoms": "4 Cl, bonded to 2 Ga", "height_over_those_Å": 0.97, "Bader_charge_e": -0.6, "Löwdin_charge_e": -0.13, "Cl–Ga": {"length_Å": 2.374, "range_Å": [2.29, 2.47], "ICOHP_eV": -4.19, "ICOBI": 0.57}}, {"atoms": "4 Cl, bonded to 1 Ga", "height_over_those_Å": 1.82, "Bader_charge_e": -0.58, "Löwdin_charge_e": -0.24, "Cl–Ga": {"length_Å": 2.15, "ICOHP_eV": -6.89, "ICOBI": 0.94}}], "lowest_and_highest_added_atom_over_the_starting_top_Å": [-0.46, 3.01], "mean_distance_to_the_nearest_like_added_atom_Å": {"Cl": 3.52}, "the_surface's_atoms": [{"atoms": "4 Ga, bonded to 1 Cl of the added atoms", "rise_Å": 0.08, "Bader_charge_e": [0.7, 0.91], "change_of_Löwdin_charge_e": 0.06, "back_bonds_an_atom": {"before": 3.5, "kept": 3.0, "broken": 0.5}, "kept_back_bonds": {"to": "As", "length_Å": [2.438, 2.443], "ICOHP_eV": [-5.17, -5.08], "ICOBI": [0.862, 0.828]}}, {"atoms": "2 Ga, bonded to 2 Cl of the added atoms", "rise_Å": 0.4, "Bader_charge_e": [0.68, 1.09], "change_of_Löwdin_charge_e": 0.13, "back_bonds_an_atom": {"before": 3.0, "kept": 2.0, "broken": 1.0}, "kept_back_bonds": {"to": "As", "length_Å": [2.415, 2.421], "ICOHP_eV": [-5.4, -5.19], "ICOBI": [0.914, 0.839]}}, {"atoms": "2 lifted Ga, bonded to 2 Cl of the added atoms", "rise_Å": 1.74, "Bader_charge_e": [0.68, 1.11], "change_of_Löwdin_charge_e": 0.14, "back_bonds_an_atom": {"before": 3.0, "kept": 1.0, "broken": 2.0, "new": {"As": 1.0}}, "kept_back_bonds": {"to": "As", "length_Å": [2.417, 2.507], "ICOHP_eV": [-5.55, -4.73], "ICOBI": [0.987, 0.83]}}], "broken_back_bonds_in_the_cell": 8}, "levels_eV": {"about": "The edges are the highest filled and lowest empty levels on the mesh, from the vacuum over the top face. The whole slab's are often states of its untreated back, so the upper half's take only levels with a third or more of their weight above about the starting slab's middle, and can jump by 1 eV or more as a level crosses that share. They are a thin slab's, which may be surface states, and aren't the bulk's ionisation energy or electron affinity.", "edges": {"r²SCAN+rVV10": {"before": {"whole_slab": [-5.17, -4.08], "upper_half": [-5.17, -4.08]}, "after": {"whole_slab": [-6.56, -5.29], "upper_half": [-6.56, -5.02]}}, "HSE06": {"before": {"whole_slab": [-5.33, -3.91], "upper_half": [-5.33, -3.91]}, "after": {"whole_slab": [-6.8, -5.17], "upper_half": [-6.8, -4.86]}}}, "rise_of_the_vacuum_level_over_the_held_atoms'_potential": {"r²SCAN+rVV10": 1.33, "RPBE": 1.36, "rev-vdW-DF2": 1.32, "HSE06": 1.42}}, "other_structures": {"others_that_r²SCAN+rVV10_relaxed_to_within_0.01_to_0.2_eV_a_cell": 0}, "structure": {"about": "Relaxed in r²SCAN+rVV10, in Cartesian Å, and without its 36 deepest atoms.", "cell": [[11.98, 0.0, 0.0], [0.0, 11.295, 0.0], [0.0, 0.0, 28.0]], "added": ["Cl 0.87 2.93 13.47", "Cl 0.87 8.58 13.47", "Cl 3.80 9.94 11.92", "Cl 3.80 4.30 11.92", "Cl 8.56 10.28 11.88", "Cl 8.56 4.63 11.88", "Cl 9.74 1.65 10.00", "Cl 9.74 7.29 10.00"], "others": ["Ga 1.63 3.42 11.53", "Ga 1.63 9.07 11.53", "As 6.01 1.63 10.55", "As 6.01 7.27 10.55", "As 0.28 5.26 10.49", "As 0.28 10.91 10.49", "Ga 7.82 0.10 10.19", "Ga 7.82 5.74 10.19", "As 2.03 1.34 10.16", "As 2.03 6.99 10.16", "Ga 4.17 0.13 10.12", "Ga 4.17 5.78 10.12", "Ga 5.99 2.72 8.35", "Ga 5.99 8.37 8.35", "As 0.07 4.20 8.27", "As 0.07 9.85 8.27", "As 4.00 9.82 8.26", "As 4.00 4.18 8.26", "As 7.91 9.94 8.22", "As 7.91 4.29 8.22", "Ga 2.01 8.36 8.13", "Ga 2.01 2.71 8.13", "Ga 9.92 2.96 8.13", "Ga 9.92 8.61 8.13"]}, "run_times": ["r²SCAN+rVV10 relaxation of the starting surface in our DFT code, with other functionals' single points (60 atoms): 781 s on 16 vCPUs (AMD EPYC).", "r²SCAN+rVV10 relaxations of a gas in our DFT code, with other functionals' single points, 8 runs (1 to 4 atoms): 29 to 657 s each on 8 vCPUs (AMD EPYC).", "relaxations with the treatment undone, on the learned potential PET-MAD-S (1.6): 41 s on 16 vCPUs (AMD EPYC 9755).", "r²SCAN+rVV10 relaxations of the surfaces that products leave behind, in our DFT code, with other functionals' single points (59 atoms): 2,454 s on 16 vCPUs (AMD EPYC).", "HSE06 single points in our DFT code, from r²SCAN+rVV10's states (60 atoms): 89 s on one H200.", "basin hopping on the learned potentials PET-MAD-XS and PET-MAD-S (1.6), 5 runs (68 atoms): 810 to 1,333 s each on 16 vCPUs (AMD EPYC).", "random changes to structures, with no calculation: 4 s on 4 vCPUs (AMD EPYC).", "relaxations with a learned potential, and not DFT, 6 runs (68 atoms): 1 to 22 s each on one shared H100.", "r²SCAN+rVV10 relaxations of a coverage's candidates in our DFT code, with other functionals' single points (68 atoms): 1,673 s on 16 vCPUs (AMD EPYC).", "r²SCAN+rVV10 relaxations of the surfaces that products leave behind, in our DFT code, with other functionals' single points (64 atoms): 7,012 s on 32 vCPUs (AMD EPYC 9755).", "HSE06 single points in our DFT code, from r²SCAN+rVV10's states (68 atoms): 162 s on one H100."]}